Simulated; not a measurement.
{"formula": "Fe2Nb5VSe20", "space_group": "Pm", "property": "relaxed structure and formation energy", "method": {"name": "r²SCAN+rVV10", "program": "dft", "known_error": "On layered crystals in our tests, it missed measured formation enthalpies by 0.08 eV per atom and volumes by 1.9% on average. Its competing phases and elements may have used any of our builds. Put on one zero, their energies agreed within 0.13 meV per atom in nine of ten, but about one magnetic run in fifty ended in another state."}, "notes": ["A learned potential took the relaxation's first steps, and DFT finished it. No distortion of lower symmetry was looked for, except any that an order of spins or orbitals brings, so the crystal may be unstable against one.", "The hull is built from a list of measured and predicted phases of these elements, in the same method. Most of those were relaxed by a learned potential and then loosely by DFT, which in a few left the potential's cell as it was.", "In our tests the cohesive energies of 22 transition metals missed by 0.4 eV per atom on average, and a compound carries its elements' errors in proportion.", "The states at the Fermi level are averaged over about 0.1 eV.", "A label such as Fe1 counts that element's sites, in the structure's order.", "Our list of phases has no other structure of this formula, so none was compared.", "Without a U, r²SCAN+rVV10 can turn an insulating sulfide or selenide with moments into a metal, as r²SCAN did GaV₄S₈ in our tests, though most such metals had no gap in HSE06 either.", "r²SCAN+rVV10 can give a metal moments that are too large, or that the real one lacks, and can choose the wrong order."], "caution": "Some of these results are doubtful; see the notes after them.", "values": {"formation_energy_eV_per_atom": -0.719, "energy_above_hull_meV_per_atom": 14, "cohesive_energy_eV_per_atom": 4.39, "band_gap_eV": 0.0, "states_at_fermi_level_per_eV_per_atom": 0.31, "unenhanced_sommerfeld_coefficient_mJ_per_K2_per_mol_of_atoms": 0.72, "density_g_per_cm3": 6.0, "volume_Å3_per_atom": 21.8, "magnetic_order": "antiferromagnetic", "kind_of_order_is_decided_in_this_method": false, "net_moment_μB_per_formula_unit": 0.0, "dimensions_of_bonding": 2, "is_polar": true, "nearest_neighbours_Å": {"Se–Se": 2.35, "Fe–Se": 2.42, "V–Se": 2.44, "Nb–Se": 2.47}, "neighbours": {"Fe1": "6 Se (5 at 2.47 to 2.51 and 1 at 2.85 Å) and 2 Nb at 2.92 Å [FeSe₆ octahedron, uneven bonds, angles 77 to 109°]", "Fe2": "6 Se at 2.42 to 2.78 Å and 2 V at 3.08 Å [FeSe₆ octahedron, uneven bonds, angles 76 to 103°]", "Nb1, Nb2, Nb3 and Nb4": "8 Se at 2.62 to 2.76 Å", "Nb5": "6 Se at 2.47 to 2.79 Å and 2 Fe at 2.92 Å [NbSe₆ octahedron, uneven bonds, angles 76 to 108°]", "V": "6 Se at 2.44 to 2.63 Å and 2 Fe at 3.08 Å [VSe₆ octahedron, angles 79 to 102°]", "Se1 and Se6": "3 Nb at 2.62 to 2.74 Å and 1 Fe at 2.78 to 2.85 Å", "Se2": "2 V at 2.56 Å and 1 Nb at 2.72 Å", "Se3, Se5, Se8, Se9, Se13, Se15, Se18 and Se20": "1 Se at 2.35 to 2.37 Å and 2 Nb at 2.65 to 2.66 Å", "Se4": "1 Fe at 2.42 Å and 2 V at 2.50 Å", "Se7": "3 Nb (2 at 2.65 and 1 at 2.74 Å)", "Se10": "1 Fe at 2.50 Å and 2 Nb at 2.55 Å", "Se11, Se16 and Se19": "2 Fe at 2.47 to 2.58 Å and 1 Nb at 2.47 to 2.76 Å", "Se12": "1 V at 2.63 Å and 3 Nb (2 at 2.64 and 1 at 2.74 Å)", "Se14": "1 V at 2.44 Å and 2 Fe at 2.48 Å", "Se17": "4 Nb (2 at 2.63, 1 at 2.75 and 1 at 2.79 Å)"}, "shortest_distances_of_other_pairs_Å": {"Fe–Fe": 3.5, "Nb–Nb": 3.5, "V–V": 3.5}, "lowest_mixture_of_other_formulas": [{"formula": "NbSe3", "space_group": "P2_1/m", "share_of_atoms": 0.714, "formation_energy_eV_per_atom": -0.801, "structure_is_from": "the Materials Project"}, {"formula": "FeSe2", "space_group": "Pnnm", "share_of_atoms": 0.129, "formation_energy_eV_per_atom": -0.341, "structure_is_from": "the Materials Project"}, {"formula": "V5Se8", "space_group": "C2/m", "share_of_atoms": 0.093, "formation_energy_eV_per_atom": -0.987, "structure_is_from": "the Materials Project"}, {"formula": "Fe4Se5", "space_group": "P4/n", "share_of_atoms": 0.064, "formation_energy_eV_per_atom": -0.396, "structure_is_from": "our own calculations"}], "energy_above_that_mixture_meV_per_atom": 14}, "structure": {"cell": {"a": 9.173, "b": 3.502, "c": 19.003, "beta": 90.81}, "sites": [["Fe", "1a", 0, 0, 0], ["Fe", "1a", 0.5191, 0, 0.496], ["Nb", "1a", -0.0026, 0, 0.2801], ["Nb", "1a", 0.513, 0, 0.7699], ["Nb", "1b", 0.3053, 0.5, 0.1403], ["Nb", "1b", 0.8305, 0.5, 0.6345], ["Nb", "1b", 0.824, 0.5, 0.9098], ["V", "1b", 0.3103, 0.5, 0.4073], ["Se", "1a", 0.0924, 0, 0.144], ["Se", "1a", 0.1073, 0, 0.4138], ["Se", "1a", 0.473, 0, 0.0748], ["Se", "1a", 0.4876, 0, 0.3691], ["Se", "1a", 0.4881, 0, 0.1994], ["Se", "1a", 0.6157, 0, 0.6354], ["Se", "1a", 0.607, 0, 0.9074], ["Se", "1a", 1.0039, 0, 0.5729], ["Se", "1a", 1.0052, 0, 0.6979], ["Se", "1a", 1.005, 0, 0.8683], ["Se", "1b", 0.1962, 0.5, 1.0041], ["Se", "1b", 0.2118, 0.5, 0.2765], ["Se", "1b", 0.3381, 0.5, 0.7057], ["Se", "1b", 0.3464, 0.5, 0.5349], ["Se", "1b", 0.3356, 0.5, 0.8295], ["Se", "1b", 0.7253, 0.5, 0.499], ["Se", "1b", 0.7271, 0.5, 0.7698], ["Se", "1b", 0.8233, 0.5, 0.2168], ["Se", "1b", 0.8309, 0.5, 0.0398], ["Se", "1b", 0.8216, 0.5, 0.3417]], "relaxed_in": "r²SCAN+rVV10", "before_relaxation": {"source": "a calculated one from the Alexandria database", "space_group": "Pm", "cell": {"a": 10.02, "b": 3.51, "c": 18.969, "beta": 98.24}, "sites": [["Fe", "1a", 0, 0, 0], ["Fe", "1a", 0.499, 0, 0.4955], ["Nb", "1a", 0.0166, 0, 0.2623], ["Nb", "1a", 0.5129, 0, 0.7577], ["Nb", "1b", 0.2978, 0.5, 0.1329], ["Nb", "1b", 0.7947, 0.5, 0.6286], ["Nb", "1b", 0.826, 0.5, 0.9056], ["V", "1b", 0.325, 0.5, 0.4035], ["Se", "1a", 0.0984, 0, 0.1271], ["Se", "1a", 0.1348, 0, 0.4013], ["Se", "1a", 0.4452, 0, 0.0706], ["Se", "1a", 0.4774, 0, 0.37], ["Se", "1a", 0.4788, 0, 0.1968], ["Se", "1a", 0.5953, 0, 0.6225], ["Se", "1a", 0.6229, 0, 0.8993], ["Se", "1a", 0.9442, 0, 0.5675], ["Se", "1a", 0.9745, 0, 0.6934], ["Se", "1a", 0.9924, 0, 0.8722], ["Se", "1b", 0.1701, 0.5, 0.996], ["Se", "1b", 0.2167, 0.5, 0.2662], ["Se", "1b", 0.3334, 0.5, 0.6912], ["Se", "1b", 0.3536, 0.5, 0.5273], ["Se", "1b", 0.3608, 0.5, 0.8174], ["Se", "1b", 0.6686, 0.5, 0.4914], ["Se", "1b", 0.7136, 0.5, 0.7616], ["Se", "1b", 0.8354, 0.5, 0.1976], ["Se", "1b", 0.8558, 0.5, 0.0356], ["Se", "1b", 0.8679, 0.5, 0.3241]]}}, "notes_on_the_results": {"notes": ["The crystal's relaxation moved far from the starting structure.", "Through its 6 Se, Fe1 shares edges with 2 Fe and 4 Nb, and a corner with 1 Nb. Through its 6 Se, Fe2 shares edges with 2 Fe, 2 Nb and 2 V, and a corner with 1 Nb. Through its 6 to 8 Se, each Nb shares faces with 0 to 2 Nb, edges with 0 to 2 Fe, 2 to 4 Nb and 0 to 2 V, and corners with 0 to 1 Fe, 0 to 1 Nb and 0 to 1 V. Through its 6 Se, V shares edges with 2 Fe, 2 Nb and 2 V, and a corner with 1 Nb.", "The strongest bonds, judged by their lengths, form layers, and the shortest contact between those is Se–Se at 3.13 Å.", "The formation energy is relative to ferromagnetic bcc Fe, bcc Nb, bcc V and trigonal Se.", "The magnetic order is undecided, since the lowest states are too close to rank with confidence."]}, "run_times": {"relaxation_and_ground_state": ["The learned potential PET-OMat, first guess at the structure, which DFT may not use (28 atoms): 15 s on 4 vCPUs (AMD EPYC).", "r²SCAN+rVV10 single point, 41 runs: from 21 s (28 atoms, 60 k-points, light settings) to 5.6 min (56 atoms, 32 k-points, spin-polarised, light settings) on 16 vCPUs (AMD EPYC), summing to 87 min.", "r²SCAN+rVV10 relaxation (28 atoms, 72 k-points, spin-polarised, 12 steps): 52 min on 16 vCPUs (AMD EPYC).", "r²SCAN+rVV10 relaxation, 14 runs (spin-polarised): from 1.8 min (28 atoms, 56 k-points, 2 steps) to 11 min (56 atoms, 36 k-points, 9 steps) on 16 vCPUs (AMD EPYC), summing to 70 min.", "r²SCAN+rVV10 single point, 4 runs (28 atoms, spin-polarised, light settings): from 2.7 min (60 k-points) to 3.1 min (48 k-points) on 16 vCPUs (AMD EPYC), summing to 12 min.", "r²SCAN+rVV10 single point with band energies (56 atoms, 72 k-points, bands at 79 k-points, spin-polarised): 9.3 min on 16 vCPUs (AMD EPYC).", "Together these used 61 vCPU-hours."]}}